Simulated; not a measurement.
{"formula": "Rb3K2InI6", "space_group": "C2/m", "property": "refractive index and optical absorption", "method": {"name": "r²SCAN+rVV10 by independent particles, moved to HSE06's gap, without excitons, local fields, phonons or spin–orbit coupling", "program": "dft", "known_error": "In our tests on 54 crystals with direct gaps over 1.2 eV, it missed the refractive index measured below the gap by 3% on average, while Abbe numbers were about a quarter too high, and absorption near the edge was often only half the measured."}, "notes": ["If p, d or f levels of I form a band edge, spin–orbit coupling mixes them, which can shrink the spread between polarisations.", "The onsets share the error of HSE06's gap. In our tests on 31 oxides and halides of Zn, Cd, Ga, In, Ge, Sn or Sb, HSE06's gap was nearly always narrower than the measured one, by 0.55 eV on average.", "Coordinates of k are in the reciprocal axes of the conventional cell.", "The remaining notes are on the crystal's structure and ground state.", "The gap of a halide in r²SCAN+rVV10 is typically 25 to 35% too narrow, by our tests."], "caution": "Some of these results are doubtful; see the notes after them.", "values": {"refractive_index_at_long_wavelengths": 1.83, "electronic_permittivity": 3.36, "refractive_index_at_589_nm": 1.9, "birefringence_at_long_wavelengths": 0.007, "birefringence_at_589_nm": 0.008, "abbe_number": 17, "onset_of_direct_absorption_at_1_per_μm_eV": 3.74, "onset_above_band_gap_eV": 0.02, "onset_of_direct_absorption_at_10_per_μm_eV": 4.23, "direct_absorption_at_589_nm_per_μm": 0, "efficiency_of_an_ideal_solar_cell_0.5_μm_thick_by_direct_absorption_percent": 0.4}, "structure": {"cell": {"a": 22.001, "b": 5.043, "c": 10.109, "beta": 103.22}, "sites": [["Rb", "2a", 0, 0, 0], ["Rb", "4i", 0.3341, 0, 0.6653], ["K", "4i", 0.3334, 0, 0.1662], ["In", "2c", 0, 0, 0.5], ["I", "4i", 0.1637, 0, 0.591], ["I", "4i", 0.1693, 0, 0.0777], ["I", "4i", 0.4969, 0, 0.2576]], "relaxed_in": "r²SCAN+rVV10", "starting_structure": "a calculated one from the Alexandria database"}, "ground_state": {"method": "r²SCAN+rVV10", "program": "dft", "energy_above_hull_meV_per_atom": 16, "magnetic_order": "none"}, "notes_on_the_results": {"notes": ["Every transition is moved up by 0.43 eV, which makes the least direct gap 3.72 eV, as in HSE06. That is also its band gap.", "The transition across r²SCAN+rVV10's least direct gap, at the zone-boundary point k = (1, 0, −0.5), is allowed: its Kane energy 2|p|²/m is 1.07 eV, as a mean over polarisations.", "Some polarisation reaches 1 per μm at 3.72 eV, and at 4.23 eV all of them do, a spread of 0.51 eV. The first polarisation lies at 4° from c and the last at 34° from a, 73° apart.", "Up to 11 eV, the mean ε₂, smoothed by 0.1 eV, has peaks of 2.7 at 4.5 eV, 5.2 at 5.7 eV, 4.0 at 7.2 eV and 3.9 at 8.8 eV.", "Spin–orbit coupling, which is left out, narrows the least direct gap by 0.10 eV, and may move the onsets by as much."]}, "run_times": {"this_property": ["HSE06 single point with band energies (12 atoms, 10 k-points, bands at 7 k-points): 35 s on 16 vCPUs (Intel Xeon).", "r²SCAN+rVV10 single point with independent-particle optics (12 atoms, 36 k-points, 170 bands, k·p interpolation between the k-points): 2.4 min on 4 vCPUs (Intel Xeon).", "r²SCAN+rVV10 single point with independent-particle optics (12 atoms, 36 k-points, 1 k-point for the optics, 34 empty bands): 74 s on 4 vCPUs (Intel Xeon).", "Together these used 24 vCPU-minutes."]}}